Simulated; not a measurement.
{"series": "Knocking atoms off Si(110), with one H on each top Si atom, then modified (added HCl: 6 in the cell, or 4.8 per nm²), along the normal", "what_changes": "the kicked atoms", "about": "These values are gathered from the members' own records, and the series may have further members that aren't given here. A pair of members is compared in the methods that have both. The methods disagree on it if two put it in opposite orders, each by more than any stated margin, and it's otherwise too close to tell if one is within that margin. Signs are counted likewise. A percentage is null where the mean size is within the margin. Agreement between methods doesn't show that they're right.", "quantities": [{"quantity": "the least kick that takes it off, in eV", "methods_and_checks": ["Molecular dynamics in r²SCAN in VASP, on few k-points, with each threshold found to within 3%. Where surfaces are compared, each has one site, chosen for its few bonds to the host, and beside a foreign atom if any is. It needn't be the easiest site. A group's atoms all get the same velocity, and the threshold for a recoil of just one of them could be quite different. A sample was searched again in other functionals. Three thresholds in r²SCAN were checked against electron-beam damage. A threshold's largest part is the energy to free an atom, which was checked by 24 elements' cohesive energies, without zero-point or spin–orbit terms. In r²SCAN those are a mean of 0.36 eV (6%) off, and the differences between elements 0.51 eV (25%), of which 94% have the right sign. The three thresholds meet the marks that were set beforehand, but those differences miss theirs, of 20%, so a comparison between elemental solids is rough."], "members": [{"member": "Cl from atom 57, with 1 bond to Si", "note": "Cl(SiH₂) leaves.", "r²SCAN": 4.64}, {"member": "H from atom 89, with 1 bond to Si", "r²SCAN": 4.19}, {"member": "SiHCl₂ from atom 43, with 1 bond to Si", "note": "Its own record lists doubts.", "r²SCAN": 4.74}]}, {"quantity": "the frozen removal energy, in eV", "methods_and_checks": ["In VASP, on few k-points. The energy to take the kicked atoms far away with every atom frozen, theirs and the slab's, as single points on the r²SCAN structure. The slab and the free atoms are each neutral, and each the lowest that a few starting spins led to. The other methods start from r²SCAN's electronic states, and only rVV10 has long-range dispersion. Nothing relaxes, so it's more than a desorption energy. It can't be measured."], "members": [{"member": "Cl from atom 57, with 1 bond to Si", "r²SCAN": 4.49, "r²SCAN+rVV10": 4.58, "PBEsol": 4.76, "RPBE": 4.22, "HSE06": 4.48}, {"member": "H from atom 89, with 1 bond to Si", "r²SCAN": 3.8, "r²SCAN+rVV10": 3.81, "PBEsol": 3.8, "RPBE": 3.64, "HSE06": 3.78}, {"member": "SiHCl₂ from atom 43, with 1 bond to Si", "note": "Its own record lists doubts.", "r²SCAN": 2.88, "r²SCAN+rVV10": 3.25, "PBEsol": 2.98, "RPBE": 2.13, "HSE06": 2.74}], "agreement": {"margin": 0.1, "all methods": {"on_each_member's_sign": {"agree": 3, "disagree": 0}, "on_each_pair's_order": {"agree": 3, "disagree": 0}}, "r²SCAN+rVV10 against r²SCAN": {"on_each_member's_sign": {"agree": 3, "disagree": 0}, "on_each_pair's_order": {"agree": 3, "disagree": 0}, "mean_difference": 0.157, "mean_absolute_difference_as_percent_of_the_mean_size": 4.2, "mean_absolute_difference_in_changes_between_members_as_percent_of_their_mean_size": 22.4}, "PBEsol against r²SCAN": {"on_each_member's_sign": {"agree": 3, "disagree": 0}, "on_each_pair's_order": {"agree": 3, "disagree": 0}, "mean_difference": 0.123, "mean_absolute_difference_as_percent_of_the_mean_size": 3.3, "mean_absolute_difference_in_changes_between_members_as_percent_of_their_mean_size": 16.8}, "RPBE against r²SCAN": {"on_each_member's_sign": {"agree": 3, "disagree": 0}, "on_each_pair's_order": {"agree": 3, "disagree": 0}, "mean_difference": -0.393, "mean_absolute_difference_as_percent_of_the_mean_size": 10.6, "mean_absolute_difference_in_changes_between_members_as_percent_of_their_mean_size": 36.6}, "HSE06 against r²SCAN": {"on_each_member's_sign": {"agree": 3, "disagree": 0}, "on_each_pair's_order": {"agree": 3, "disagree": 0}, "mean_difference": -0.0567, "mean_absolute_difference_as_percent_of_the_mean_size": 1.5, "mean_absolute_difference_in_changes_between_members_as_percent_of_their_mean_size": 8.1}}}]}